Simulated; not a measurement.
{"reaction": "PH2(tBu) + H2O → PH2(OH) + isobutane", "what": "Exchange of tBu in (tert-butyl)phosphine with H2O, in the gas", "ligands": {"tBu": "tert-butyl", "OH": "hydroxo"}, "about": "Each species is calculated as one uncharged molecule in vacuum, in its lowest form found, whatever its form in a real solid, liquid or vapour. Molecules are chosen to fill series, and some have never been made.", "series": ["Exchange of tBu in PH2(tBu) with a co-reactant, in the gas"], "method": {"program": "The DFT code, in Gaussian basis sets, with all electrons and scalar relativity (X2C).", "structures": "Shapes, conformers and spins were searched with the learned potential OrbMol-v2. The lowest few of each spin were then relaxed in PBE0-D3(BJ), which also gave the harmonic vibrations. That used x2c-TZVPPall on C and H, and the energies' basis on other atoms.", "energies": "Single points on those structures, each with a search for lower electronic states, in x2c-TZVPPall (quadruple zeta from K on) with added diffuse functions, and with no counterpoise correction. Open shells are unrestricted, and so is a singlet where that lowers it. Each species has the spin that is lowest in ωB97M-V, which is the main method. ωB97M(2) is a double hybrid.", "CCSD(T)": "On restricted Hartree–Fock orbitals, in x2c-TZVPPall, plus MP2's change on going to x2c-QZVPPall with added diffuse functions. Hf to Hg instead have cc-pwCVTZ-PP and cc-pwCVQZ-PP, with core potentials. The valence is correlated, with any shells just under it, and the rest is frozen. It isn't extrapolated to a complete basis.", "thermal_terms": "An ideal gas at 1 bar, of rigid rotors with PBE0-D3(BJ)'s unscaled harmonic vibrations. The entropy of modes under about 100 cm⁻¹ is damped by Grimme's formula. Only one conformer counts, so entropies and free energies of floppy molecules are rough. All the methods share these terms, and the spin–orbit shift.", "charges_and_bond_orders": "Intrinsic charges and spin populations come from the DFT code's own form of intrinsic atomic orbitals, and bond orders are Wiberg–Mayer indices in similar orbitals.", "spin_orbit_coupling": "Only degenerate radicals' first-order lowering is counted, from their PBE0 orbitals, or for a free atom from the DFT code's built-in PBE atom."}, "check_against_measurements": "This reaction counts as unchecked, as the check had too few cases like it. On 30 measured exchange enthalpies (nearly all the mean, per ligand, of replacing all of a centre's halides, methyls or hydrides with HF or water), ωB97M-V is off by a mean of 5 kJ/mol (11%), and passes the marks that were set beforehand.", "check_of_the_search": "Of 139 random reactions that were searched again, with 2.5 times the effort and other random starts, 0 of 263 species and 2 of 32 saddles came out over 4 kJ/mol lower. The largest fall in a barrier was 41 kJ/mol (13%). The reaction enthalpies moved by a mean of 0.1 kJ/mol (0.04%). That leaves out 1 whose repeat hadn't ended.", "products_less_reactants": {"enthalpy_at_298_K_kJ_per_mol": {"ωB97M-V": -7.6, "PBE0-D3(BJ)": -2.2, "r²SCAN-D4": -7.4, "ωB97M(2)": -4.7, "CCSD(T)": -2.4}, "agreement": "The 5 values leave its sign open, as at least one is within 4 kJ/mol of zero. They span 5 kJ/mol, or 71% of ωB97M-V's.", "its_parts_kJ_per_mol": {"ωB97M-V electronic energy": -10.7, "spin–orbit shift": 0.0, "PBE0-D3(BJ) zero-point energy": 5.9, "heating to 298 K": -2.8}, "PBE0-D3(BJ)_entropy_at_298_K_J_per_mol_K": 14, "ωB97M-V_Gibbs_energy_at_1_bar_kJ_per_mol": {"298 K": -12, "500 K": -14, "700 K": -15}, "D3(BJ)_dispersion's_part_of_PBE0's_value_kJ_per_mol": 8.9}, "barrier": {"path": "One step, in the reactant's spin, in which one molecule of the co-reactant binds to the centre, and passes a hydrogen to the leaving ligand's donor atom. No other mechanism was searched, and one may be faster. Any complex of the two reactants isn't calculated here. Where a Lewis acid meets a base such as NH3 or H2O, the barrier from their complex can be higher by 100 kJ/mol or more.", "search": "It's the lowest found in 16 tries with the learned potential OrbMol-v2, refined in PBE0-D3(BJ). Only the potential's own saddle, which lies close by, was followed downhill to both sides.", "check_against_measurements": "This kind of step is unchecked, as the check had no such case. A check on 9 measured activation energies (of β-hydride elimination from alkyls of B, Al and Ga, and of the decay of SiH4, Si2H6 and GeH4) missed its marks, as only 5 gave a saddle in PBE0. With ωB97M-V added for such saddles, 9 of the same cases give one, and ωB97M-V is off by a mean of 10 kJ/mol (6.3%), and most on Si2H6, whose saddle lies under its products. Its changes between like molecules are 83% off, and too few are clear for a verdict.", "from_the_separate_reactants_to_the_saddle_without_tunnelling": {"enthalpy_at_298_K_kJ_per_mol": {"ωB97M-V": 297.7, "PBE0-D3(BJ)": 284.5, "r²SCAN-D4": 274.5, "ωB97M(2)": 304.0, "CCSD(T)": 305.0}, "agreement": "The 5 values agree on its sign. They span 30 kJ/mol, or 10% of ωB97M-V's.", "its_parts_kJ_per_mol": {"ωB97M-V electronic energy": 306.4, "spin–orbit shift": 0.0, "PBE0-D3(BJ) zero-point energy": -3.9, "heating to 298 K": -4.8}, "PBE0-D3(BJ)_entropy_at_298_K_J_per_mol_K": -145, "ωB97M-V_Gibbs_energy_at_1_bar_kJ_per_mol": {"298 K": 341, "500 K": 371, "700 K": 401}, "D3(BJ)_dispersion's_part_of_PBE0's_value_kJ_per_mol": -6.7}, "saddle_in_PBE0-D3(BJ)": {"imaginary_wavenumber_cm⁻¹": 942, "breaking": [{"bond": "O–H", "length_Å": 1.079, "order": 0.55}, {"bond": "P–C", "length_Å": 2.4, "order": 0.43}], "forming": [{"bond": "C–H", "length_Å": 1.593, "order": 0.21}, {"bond": "P–O", "length_Å": 1.972, "order": 0.42}], "moving_hydrogen's_intrinsic_charge_e": 0.35, "centre's_intrinsic_charge_e": 0.34, "atoms_Å": "P 0.000 0.000 0.000; H -1.018 -0.195 0.969; H 0.932 -0.776 0.798; C -1.450 3.182 0.610; C -1.169 2.059 -0.392; C -0.610 2.614 -1.689; C -2.447 1.300 -0.649; H -2.240 3.845 0.230; H -1.795 2.789 1.571; H -0.575 3.812 0.796; H -1.324 3.303 -2.161; H -0.405 1.813 -2.404; H 0.321 3.167 -1.535; H -2.281 0.421 -1.283; H -2.917 0.958 0.277; H -3.174 1.937 -1.169; O 1.123 1.453 0.719; H 0.188 1.906 0.429; H 1.208 1.394 1.678"}}, "rates": {"method": "Transition-state theory for this one path, with no tunnelling or recrossing, for a free precursor molecule in 100 Pa of the co-reactant. It's capped where the step or its reverse would outrun the collisions of hard spheres 5 Å across. Where the two bind by over about 90 kJ/mol, most of the precursor can be held as their complex, and reacts more slowly than this. It's the forward rate alone, in the high-pressure limit, so a small molecule at a reactor's pressure can be far slower, and a surface far faster. The rates aren't checked against measurements, and an error of 10 kJ/mol changes one 8-fold at 300 °C. The methods share their entropies, whose error can be tenfold too, and isn't in the spread.", "200 °C": {"log10_of_the_rate_per_s": {"ωB97M-V": -30.5, "PBE0-D3(BJ)": -29.1, "r²SCAN-D4": -28.0, "ωB97M(2)": -31.2, "CCSD(T)": -31.3}, "spread_across_methods_in_powers_of_ten": 3.4, "in_ωB97M-V": {"set_by": "the saddle", "ΔH_kJ_per_mol": 298, "log10_of_the_prefactor_of_exp(−ΔH/RT)_per_s": 2.3}}, "300 °C": {"log10_of_the_rate_per_s": {"ωB97M-V": -24.7, "PBE0-D3(BJ)": -23.5, "r²SCAN-D4": -22.6, "ωB97M(2)": -25.3, "CCSD(T)": -25.4}, "spread_across_methods_in_powers_of_ten": 2.8, "in_ωB97M-V": {"set_by": "the saddle", "ΔH_kJ_per_mol": 298, "log10_of_the_prefactor_of_exp(−ΔH/RT)_per_s": 2.4}}, "400 °C": {"log10_of_the_rate_per_s": {"ωB97M-V": -20.7, "PBE0-D3(BJ)": -19.6, "r²SCAN-D4": -18.9, "ωB97M(2)": -21.2, "CCSD(T)": -21.2}, "spread_across_methods_in_powers_of_ten": 2.4, "in_ωB97M-V": {"set_by": "the saddle", "ΔH_kJ_per_mol": 299, "log10_of_the_prefactor_of_exp(−ΔH/RT)_per_s": 2.5}}}, "species": [{"species": "PH2(tBu)", "name": "(tert-butyl)phosphine", "formula": "C4H11P", "spin": "singlet", "starts_relaxed": {"by the learned potential": 24, "by DFT, until clearly higher": 1}, "in_PBE0-D3(BJ)": {"bonds_to_the_centre": [{"ligand": "H", "count": 2, "distances_Å": {"P–H": 1.422}, "bond_order": 0.98, "relaxed_force_constant_N_per_m": 327, "ligand's_intrinsic_charge_e": -0.02}, {"ligand": "tBu", "count": 1, "distances_Å": {"P–C": 1.873}, "bond_order": 0.95, "relaxed_force_constant_N_per_m": 247, "ligand's_intrinsic_charge_e": -0.12}], "angles_degrees": {"C–P–H": [97], "H–P–H": [93]}, "centre's_charge_e": {"intrinsic": 0.15, "Bader": 1.43}, "dipole_moment_D": 1.31, "highest_filled_level_eV": -7.04, "orbital_gap_eV": 6.76, "zero_point_energy_kJ_per_mol": 365.6, "entropy_at_298_K_J_per_mol_K": 341, "strongest_harmonic_infrared_bands_[cm⁻¹,km/mol]": [[2382, 55], [2392, 66], [3029, 58], [3105, 68], [3122, 57]], "atoms_Å": "P 0.000 0.000 0.000; H -0.574 -0.154 1.292; H 1.182 0.602 0.512; C -0.849 2.626 0.632; C -0.889 1.579 -0.472; C -0.212 2.119 -1.729; C -2.335 1.204 -0.786; H -1.380 3.530 0.316; H -1.325 2.260 1.544; H 0.177 2.906 0.877; H -0.732 3.017 -2.077; H -0.227 1.387 -2.539; H 0.829 2.390 -1.537; H -2.393 0.454 -1.577; H -2.845 0.808 0.095; H -2.886 2.089 -1.119"}}, {"species": "H2O", "name": "water", "formula": "H2O", "smiles": "O", "spin": "singlet"}, {"species": "PH2(OH)", "name": "hydroxyphosphine", "formula": "H3OP", "spin": "singlet", "starts_relaxed": {"by the learned potential": 24, "by DFT, until clearly higher": 4}, "in_PBE0-D3(BJ)": {"bonds_to_the_centre": [{"ligand": "H", "count": 2, "distances_Å": {"P–H": 1.422}, "bond_order": 0.96, "relaxed_force_constant_N_per_m": 318, "ligand's_intrinsic_charge_e": -0.02}, {"ligand": "OH", "count": 1, "distances_Å": {"P–O": 1.657}, "bond_order": 0.85, "relaxed_force_constant_N_per_m": 416, "ligand's_intrinsic_charge_e": -0.4}], "angles_degrees": {"H–P–H": [92], "H–P–O": [98]}, "centre's_charge_e": {"intrinsic": 0.45, "Bader": 1.8}, "dipole_moment_D": 0.69, "highest_filled_level_eV": -7.36, "orbital_gap_eV": 6.64, "zero_point_energy_kJ_per_mol": 82.9, "entropy_at_298_K_J_per_mol_K": 251, "strongest_harmonic_infrared_bands_[cm⁻¹,km/mol]": [[267, 88], [814, 121], [1134, 58], [2373, 166], [3912, 120]], "atoms_Å": "P 0.000 0.000 0.000; H 0.657 -1.185 0.434; H 1.167 0.786 0.209; O -0.795 0.366 1.407; H -1.708 0.579 1.210"}}, {"species": "isobutane", "name": "isobutane", "formula": "C4H10", "smiles": "CC(C)C", "spin": "singlet"}], "run_times": ["search over shapes, conformers and spins, with the learned potential OrbMol-v2, 4 runs (3 to 16 atoms): 13 to 23 s each on 4 vCPUs (AMD EPYC).", "PBE0-D3(BJ) relaxations and vibrations, in the DFT code, 4 runs (3 to 16 atoms): 7 to 125 s each on 4 vCPUs (AMD EPYC).", "single points in four functionals, with PBE0's charges and bond orders, in the DFT code, 4 runs (3 to 16 atoms): 13 to 114 s each on 4 vCPUs (AMD EPYC).", "CCSD(T) in a triple-zeta basis, and MP2 in a quadruple-zeta one, in the DFT code, 3 runs (14 to 19 atoms): 26 to 158 s each on 16 vCPUs (AMD EPYC).", "CCSD(T) in a triple-zeta basis, and MP2 in a quadruple-zeta one, in the DFT code, 2 runs (3 to 5 atoms): 3 to 4 s each on 4 vCPUs (AMD EPYC).", "search for the saddle point, with the learned potential OrbMol-v2 (19 atoms): 231 s on 4 vCPUs (AMD EPYC).", "PBE0-D3(BJ) saddle search and vibrations, in the DFT code (19 atoms): 98 s on 8 vCPUs (AMD EPYC).", "single points in four functionals, with PBE0's charges and bond orders, in the DFT code (19 atoms): 77 s on 8 vCPUs (AMD EPYC)."]}